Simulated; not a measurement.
{"formula": "SrCa2WO6", "space_group": "R3", "property": "effective masses", "method": {"name": "r²SCAN without spin–orbit coupling or phonons, as the bare bands' conductivity masses, averaged over each edge's carriers at 300 K", "program": "The DFT code and BoltzTraP2 26.3.1"}, "notes": ["A carrier's mass is the harmonic mean over directions.", "The distance to the next band is the least at one k-point, among the states within 0.1 eV of the edge.", "Spin–orbit coupling on its heavy atoms can change the masses markedly.", "Coordinates of k are in the reciprocal axes of the conventional cell.", "The remaining notes are on the crystal's structure and ground state.", "In a wide-gap oxide of Ti, V, Nb, Ta, Mo or W, the gap in r²SCAN is typically 0 to 15% below the measured edge of absorption, by our tests.", "With spin–orbit coupling a gap in r²SCAN is usually too narrow, so it needn't be nearer the real one than the gap without."], "caution": "Some of these results are doubtful; see the notes after them.", "structure": {"cell": {"a": 5.742, "c": 14.937}, "sites": [["Sr", "3a", 0, 0, 0], ["Ca", "3a", 0, 0, 0.2203], ["Ca", "3a", 0, 0, 0.7256], ["W", "3a", 0, 0, 0.5159], ["O", "9b", 0.0668, 0.3649, 0.1183], ["O", "9b", 0.0734, 0.6706, 0.2679]], "relaxed_in": "r²SCAN", "starting_structure": "a calculated one from the Alexandria database"}, "values": {"electron_mass_mₑ": 7.1, "electron_masses_by_direction_mₑ": {"in the ab plane": 12, "along c": 4.0}, "electron_density_of_states_mass_mₑ": 22, "effective_density_of_conduction_states_at_300_K_per_cm3": 2.5e+21, "conduction_bottom_at": "Γ", "distance_to_the_next_conduction_band_eV": 0.02, "hole_mass_mₑ": 12, "hole_masses_by_direction_mₑ": {"in the ab plane": 11, "along c": 13}, "hole_density_of_states_mass_mₑ": 14, "effective_density_of_valence_states_at_300_K_per_cm3": 1.3e+21, "valence_top_at": "zone-boundary point k = (0, 0, 1.5)", "distance_to_the_next_valence_band_eV": 0.04}, "ground_state": {"method": "r²SCAN", "program": "dft", "energy_above_hull_meV_per_atom": 81, "magnetic_order": "none"}, "notes_on_the_results": {"notes": ["With spin–orbit coupling the conduction bottom is at a point near k = (0.31, −0.08, 0.33), so the electrons' masses may differ from these."], "on_the_method": {"known_error": "We have no test on bands as narrow as its electrons' and holes', whose masses depend strongly on the functional, and whose real carriers often hop as small polarons."}}, "run_times": {"this_property": ["r²SCAN single point with band energies (10 atoms, 4×4×4 k-mesh, bands at 60 k-points): 14 s on 4 vCPUs (AMD EPYC).", "r²SCAN single point with band energies, 4 runs (10 atoms, 4×4×4 k-mesh): from 10 s (bands at 248 k-points) to 20 s (bands at 320 k-points) on 16 vCPUs (AMD EPYC), summing to 63 s.", "BoltzTraP2, band interpolation and Boltzmann transport (10 atoms, 7 bands, 572 irreducible k-points): 11 s on 4 vCPUs (AMD EPYC).", "Together these used 18 vCPU-minutes."]}}